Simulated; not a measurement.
{"formula": "Sr6Sc2Al4O15", "space_group": "C2", "property": "point defect", "of": {"defect": "N on O's site", "site": ["O", "4c", 0.2383, 0.3012, 0.2278]}, "method": {"name": "HSE06 supercell at one k-point, with the atoms held where r²SCAN left them after a search in PBEsol, and corrected for its size", "program": "VASP 6.6.1, with our DFT code for the band gap and the permittivities, and pydefect 0.10.1 for the correction"}, "notes": ["Each charge's spin was chosen at a k-point that splits degenerate levels, and in PBEsol unless another came close there, so a higher one may be the true one. Only the nearest neighbours are listed, so longer bonds may be left out.", "The remaining notes are on the crystal's structure and ground state.", "The gap in r²SCAN is typically 20 to 30% too narrow, by our tests."], "caution": "Some of these results are doubtful; see the notes after them.", "values": {"host_band_gap_eV": 5.78, "stable_charges": [1, 0, -1], "transition_levels": [{"charges": "+1/0", "above_valence_band_eV": 1.3, "below_conduction_band_eV": 4.48}, {"charges": "0/-1", "above_valence_band_eV": 2.37, "below_conduction_band_eV": 3.4}]}, "structure": {"cell": {"a": 17.215, "b": 5.626, "c": 7.559, "beta": 91.33}, "sites": [["Sr", "2a", 0, 0, 0], ["Sr", "2b", 0, 0.9401, 0.5], ["Sr", "4c", 0.1621, 0.5464, 0.9722], ["Sr", "4c", 0.1736, 0.5268, 0.4983], ["Sc", "4c", 0.1583, 0.0263, 0.2489], ["Al", "4c", 0.0153, 0.5007, 0.2283], ["Al", "4c", 0.1923, 0.0352, 0.7552], ["O", "2a", 0, 0.4846, 0], ["O", "4c", 0.0549, 0.2225, 0.2779], ["O", "4c", 0.0707, 0.6064, 0.6894], ["O", "4c", 0.0874, 0.7222, 0.2537], ["O", "4c", 0.1401, 0.03, 0.9535], ["O", "4c", 0.1616, 0.0296, 0.5303], ["O", "4c", 0.2383, 0.3012, 0.2278], ["O", "4c", 0.2472, 0.3006, 0.7664]], "relaxed_in": "r²SCAN", "starting_structure": "a guess, made by putting other elements into another crystal's structure, and relaxing or resizing it with learned potentials"}, "ground_state": {"method": "r²SCAN", "program": "our DFT code", "energy_above_hull_meV_per_atom": 0, "magnetic_order": "none"}, "notes_on_the_results": {"notes": ["Charges from +1 to −1 were calculated, in a supercell of 108 atoms whose images lie 11.7 Å apart. There, at one mean-value k-point, away from Γ, VASP relaxed 13 defect structures with PBEsol, and then, with r²SCAN, the best at each charge that the defect held. A relaxation stops, often at its first step in the second functional, once it is predicted to gain under 4 meV more in the first or 8 meV in the second, and that gain is counted. One that runs out of steps may have up to 50 meV left. The size correction (after Kumagai and Oba) uses a static permittivity of 13.2 to 18.2 by axis. Of three sites it is on the one that is lowest at a charge of −1, by 0.10 and 0.41 eV in PBEsol. Its other charges were started only there, and on another site its levels may differ. Of the eight sites that O has, only three were calculated.", "VASP then ran HSE06 on three of the defect's structures and on the perfect cell, with the atoms held. Those are the states that were stable in r²SCAN or might become so, and the hybrid hasn't tested any other charge. The valence-band top is the perfect cell's highest level, moved by r²SCAN's step from its k-point to the true top, and the gap of 5.8 eV is HSE06's by our DFT code.", "As the Fermi level rises through the gap, the defect's charge goes from +1 to 0, then −1. (+1/0) lies 1.30 eV above the valence-band top and 4.48 eV below the conduction-band bottom. (0/−1) lies 2.37 eV above the valence-band top and 3.40 eV below the conduction-band bottom.", "Counting from the valence-band top, the study from r²SCAN's energies, in the same gap, has (+1/0) at 1.38 eV; (0/−1) at 2.42 eV.", "At a charge of −1, it has 1 Al at 1.81 Å, 1 Sc at 2.01 Å and 3 Sr at 2.65 to 2.68 Å, where O had 1 Al at 1.78 Å, 1 Sc at 2.08 Å and 3 Sr at 2.67 to 2.72 Å. At a charge of 0, with one unpaired electron and 79% of the atoms' spin on one N, it has 1 Al at 1.85 Å, 1 Sc at 2.15 Å and 2 Sr at 2.72 Å, where O had 1 Al at 1.78 Å, 1 Sc at 2.08 Å and 2 Sr at 2.67 to 2.72 Å. At a charge of +1, with two unpaired electrons and 74% of the atoms' spin on one N, it has 1 Al at 1.90 Å, 1 Sc at 2.25 Å and 2 Sr at 2.73 to 2.81 Å, where O had 1 Al at 1.78 Å, 1 Sc at 2.08 Å and 2 Sr at 2.68 Å.", "HSE06 often makes so wide a gap too narrow, by a few tenths of an eV or, in the widest, by over 2 eV, so levels may lie further from one edge or both than is given, and one just inside the true gap may be missed."], "on_the_method": {"known_error": "Only two deep acceptors' levels were checked, which were 0.06 and 0.13 eV deeper than measured."}}, "run_times": {"this_property": ["Our DFT code, r²SCAN single point (27 atoms, 24 k-points): 25 s on 4 vCPUs (Intel Xeon).", "Our DFT code, HSE06 single point with band energies (27 atoms, 15 k-points, bands at 2 k-points): 97 s on 16 vCPUs (Intel Xeon).", "Our DFT code, r²SCAN single point with band energies (27 atoms, 50 k-points, bands at 4 k-points): 13 s on 16 vCPUs (Intel Xeon).", "Our DFT code, r²SCAN DFPT Γ-point phonons, permittivity and Born charges with their ground state (27 atoms, 24 k-points, further k-points of its own for the field's response): 82 s on 16 vCPUs (Intel Xeon).", "pydefect, finite-size charge corrections, 14 runs: 2 to 3 s each on 4 vCPUs (Intel Xeon), summing to 32 s.", "Its runs, timed or not, include those on the perfect crystal, and the semilocal search for the defect's structures."]}}